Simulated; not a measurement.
{"property": "formation energy and charge levels of a defect in a 2D semiconductor or insulator", "host": "monolayer PtSe₂ (1T)", "formula": "PtSe2", "defect": "Cl on a site of Se beside Cl on a site of Se in the same plane of atoms", "symbol": "Cl_Se–Cl_Se", "series": ["Atoms on a site of Se, beside another of the same in the same plane of atoms, in monolayer PtSe₂, with what is put in changing", "Monolayers with Cl on the site of an anion beside Cl on the site of an anion in the same plane of atoms, with the host changing"], "method": "Plane-wave PAW DFT in our DFT code, on a free-standing monolayer that repeats only in its plane, with no symmetry and no vibrations. r²SCAN+rVV10 made 88 rough relaxations in a cell of 36 sites at one k-point, from different sites, remade bonds, random moves and net spins, and from the lowest neutral shapes among 120 relaxations in a learned potential. The search had no starts from the learned potential PET-MAD. In 3,051 other cases its starts gave a neutral form over 0.1 eV (4% of a typical gap) below the other first starts' in 1.0%, and such a form of another defect in 2.4%. That test covered only neutral states. r²SCAN+rVV10 relaxed the lowest few at each charge in the main cell of 75 sites at Γ, and HSE06, which has no dispersion here, relaxed the lowest few of those, and each charge's shape at the next. r²SCAN+rVV10 also tried HSE06's lowest. rev-vdW-DF2 relaxed only r²SCAN+rVV10's lowest, or failing that HSE06's. Each of these three functionals has its own lattice, which is held. Forces were brought under 0.025 eV/Å. The charges from −2 to +2 were tried. The screened hybrid is a single point on HSE06's structure. It is r²SCAN with a share of exact exchange that follows the sheet's calculated screening, from 6% at short range to 100% at long range. Spin–orbit coupling is only in the values that name it, which are single points with any moment along the normal. Each listed charge's lowest state in the main cell was tested by our DFT code's search for lower electronic states. A charged cell is corrected to a lone defect by our own form of the dielectric-slab correction (after Komsa and others, Phys. Rev. X 4, 031044), with r²SCAN+rVV10's static polarisabilities and the far atoms' potentials.", "lab_check_and_known_error": "This kind missed its lab check for levels, sites and ionisation energies, and passed it for the type of doping. The levels were measured by tunnelling in Mo and W dichalcogenides on substrates, while these sheets are free, and are themselves uncertain by 0.1 to 0.35 eV. With spin–orbit shifts added, HSE06's one-electron levels missed 21 measured depths by 0.30 eV on average (14% of the gap, against a mark of 10%), mostly by being shallower, and ordered 87% of clearly different pairs rightly. Its charge transition levels missed 12 by 0.29 eV (15%), the screened hybrid's by 0.27 (14%), and both ordered only 55% rightly. HSE06 had the measured type of doping in 24 of 26 cases, and the site, shape or spin in 10 of 14, some of them measured on thicker crystals, and two hosts' ionisation energies missed by 3% on average. Before doubtful measurements were set aside those were 25 of 29, 10 of 15 and, for three hosts, 6%. No formation energy was checked against a measurement. In r²SCAN+rVV10, and mostly in Mo and W dichalcogenides, a cell about twice as large moved formation energies and levels by 0.02 eV on average (under 1% of the mean energy or gap), though a shallow carrier's can move by 0.2. In that functional VASP repeated 49 formation energies to 0.02 eV on average (0.7% of their mean size), and 99 levels to under 0.01 eV (0.3% of the gap). In 59 cases from across this kind, a search with three times the starts found an HSE06 state that was over 0.1 eV lower (4% of a typical gap) at 10 of 195 charges, by up to 0.85 eV, though at none in a Mo or W dichalcogenide.", "definitions": "A defect counts as named while its guests stay near their sites and no other atom leaves its own by most of a bond. Other defects of the same atoms, such as swaps, weren't searched in full. Charge transition levels are thermodynamic, between the lowest shapes and spins found at each charge, and include the weakly screened energy of charging a sheet in vacuum. Of the band gaps, only the screened hybrid's and G₀W₀'s have that energy too, so a level just beyond another method's edge (a negative depth) can be inside a free sheet's gap. The screened hybrid's depths can be a few tenths of an eV too large, as its gap is mostly wider than G₀W₀'s and lacks spin–orbit coupling. A substrate or a dielectric would narrow the gap, and make donors and acceptors shallower. A carrier spreads over the cell if its mean weight on the outer half of the atoms is over 60% of that on all. A charge that is only such a carrier isn't counted, and a method that doesn't hold a charge has no value for its levels. A defect that is positive at mid-gap acts as a donor, and one that is negative as an acceptor, while a neutral one may still be a deep trap. There two charges are given where a level lies within 0.1 eV, and a neutral defect's spread carrier counts as given up. The screening length is 2π times the in-plane polarisability. One-electron levels are Kohn–Sham eigenvalues above that method's valence band, aligned by the far atoms with no charge correction. They're among the ten bands on either side of the last filled one, less those that spread over the cell. Without spin or spin–orbit coupling each holds two electrons. HSE06's solid reservoirs have r²SCAN+rVV10's cells, which are scaled to its own minimum unless they hold layers, chains or molecules. In a limit that is rich in one of the host's elements, the monolayer sets the other's, and no further compound is considered. A method in which the monolayer is unstable against its elements has no such limits. Heights count from the bent sheet, and nearest atoms are in Å from the defect's middle, with z along the normal. Moments are Hirshfeld's. A small v is a vacancy.", "notes": ["HSE06 suits metals poorly, so its formation energies that rest on metallic Pt are less sure, though the levels don't rest on that. In HSE06, r²SCAN+rVV10 and rev-vdW-DF2 that metal has a cohesion of about 4.9, 6.1 and 5.9 eV an atom.", "Cl_Se–Cl_Se(-1) has another spin within 0.05 eV in HSE06, so its spin is undecided.", "Cl_Se–Cl_Se(-1) has opposed moments in HSE06, which favours them, so it may be a broken-symmetry stand-in for the true spin state. Its largest moment is 0.4 μB there, and 0.4 in r²SCAN+rVV10.", "Cl_Se–Cl_Se(-1) ended with another shape in rev-vdW-DF2 than it started with.", "In HSE06 the level to the charge -2 lies well inside the conduction band, and isn't listed.", "In HSE06 the charge +2 is stable over less than 0.15 eV, which is within the method's error.", "In HSE06 the charge -1 is stable over less than 0.15 eV, which is within the method's error."], "host_values": {"lattice_constants_Å": {"HSE06": [3.692], "r²SCAN+rVV10": [3.684], "rev-vdW-DF2": [3.719]}, "bonds_in_HSE06_Å": {"Pt–Se": [2.5]}, "band_gap_eV": {"HSE06": 1.98, "screened hybrid": 2.47, "r²SCAN+rVV10": 1.57, "rev-vdW-DF2": 1.3, "r²SCAN+rVV10 with spin–orbit coupling": 1.4, "G₀W₀ from r²SCAN, on HSE06's structure": 2.35}, "valence_band_from_the_vacuum_eV": {"HSE06": -6.13, "screened hybrid": -6.44, "r²SCAN+rVV10": -5.95, "rev-vdW-DF2": -5.86, "r²SCAN+rVV10 with spin–orbit coupling": -5.75}, "static_screening_length_in_r²SCAN+rVV10_Å": 45.9, "formation_energy_eV_per_formula_unit": {"HSE06": -1.55, "r²SCAN+rVV10": -1.06, "rev-vdW-DF2": -0.88}}, "formation_energy_when_neutral_eV": {"from Cl₂ gas and solid Se (P3_121)": {"HSE06": 1.01, "r²SCAN+rVV10": 0.47, "rev-vdW-DF2": 0.39}, "on the two limits": "They are lower bounds, since a guest's own compounds with the host's elements may form first, which can raise them by several eV.", "Pt-rich, with Cl from Cl₂ gas": {"HSE06": -0.54, "r²SCAN+rVV10": -0.6, "rev-vdW-DF2": -0.48}, "Se-rich, with Cl from Cl₂ gas": {"HSE06": 1.01, "r²SCAN+rVV10": 0.47, "rev-vdW-DF2": 0.39}}, "energy_to_part_it_into_its_two_neutral_defects_eV": {"HSE06": 0.18, "r²SCAN+rVV10": 0.13, "rev-vdW-DF2": 0.25}, "charge_with_the_Fermi_level_at_mid_gap": {"HSE06": "0", "screened hybrid": "+1 or 0", "r²SCAN+rVV10": "+1 or 0", "rev-vdW-DF2": "0"}, "charges_stable_within_the_gap": {"HSE06": [2, 1, 0, -1], "screened hybrid": [2, 1, 0, -1]}, "charge_transition_levels": [{"transition": "(+2/+1)", "from_the_vacuum_eV": {"HSE06": -6.11, "screened hybrid": -6.11, "r²SCAN+rVV10": -6.08, "rev-vdW-DF2": -6.06, "r²SCAN+rVV10 with spin–orbit coupling": -6.08}, "above_the_valence_band_eV": {"HSE06": 0.02, "screened hybrid": 0.33, "r²SCAN+rVV10": -0.13, "rev-vdW-DF2": -0.2, "r²SCAN+rVV10 with spin–orbit coupling": -0.33}, "below_the_conduction_band_eV": {"HSE06": 1.96, "screened hybrid": 2.14, "r²SCAN+rVV10": 1.7, "rev-vdW-DF2": 1.5, "r²SCAN+rVV10 with spin–orbit coupling": 1.72}}, {"transition": "(+1/0)", "from_the_vacuum_eV": {"HSE06": -5.29, "screened hybrid": -5.24, "r²SCAN+rVV10": -5.22, "rev-vdW-DF2": -5.38, "r²SCAN+rVV10 with spin–orbit coupling": -5.23}, "above_the_valence_band_eV": {"HSE06": 0.85, "screened hybrid": 1.2, "r²SCAN+rVV10": 0.73, "rev-vdW-DF2": 0.49, "r²SCAN+rVV10 with spin–orbit coupling": 0.52}, "below_the_conduction_band_eV": {"HSE06": 1.13, "screened hybrid": 1.27, "r²SCAN+rVV10": 0.84, "rev-vdW-DF2": 0.82, "r²SCAN+rVV10 with spin–orbit coupling": 0.87}}, {"transition": "(0/-1)", "from_the_vacuum_eV": {"HSE06": -4.22, "screened hybrid": -4.3, "r²SCAN+rVV10": -4.26, "rev-vdW-DF2": -4.29, "r²SCAN+rVV10 with spin–orbit coupling": -4.23}, "above_the_valence_band_eV": {"HSE06": 1.92, "screened hybrid": 2.14, "r²SCAN+rVV10": 1.69, "rev-vdW-DF2": 1.57, "r²SCAN+rVV10 with spin–orbit coupling": 1.52}, "below_the_conduction_band_eV": {"HSE06": 0.06, "screened hybrid": 0.33, "r²SCAN+rVV10": -0.12, "rev-vdW-DF2": -0.26, "r²SCAN+rVV10 with spin–orbit coupling": -0.12}}], "agreement_of_the_methods": "HSE06, r²SCAN+rVV10 and rev-vdW-DF2 agree on the sign of the formation energy from the elements, and span 0.62 eV, or 61% of the largest. HSE06, screened hybrid, r²SCAN+rVV10 and rev-vdW-DF2 agree on its charge at mid-gap, though a level lies close to there. From the vacuum, the 4 functionals' (+2/+1) levels span 0.05 eV, or 3% of HSE06's gap. From the vacuum, the 4 functionals' (+1/0) levels span 0.16 eV, or 8% of HSE06's gap. From the vacuum, the 4 functionals' (0/-1) levels span 0.08 eV, or 4% of HSE06's gap.", "states": [{"charge": 2, "method": "HSE06", "net_spin_μB": 0, "structure": "One Cl lies 0.08 Å outwards from a site of Se, with 3 Pt at 2.51 and 2.54 (×2) Å. One Cl lies 0.08 Å outwards from a site of Se, with 3 Pt at 2.51 and 2.54 (×2) Å. The two sites are 3.70 Å apart, in one plane of atoms. The Cl and the other Cl are 3.65 Å apart.", "Bader_charges_e": ["Cl -0.37", "Cl -0.37"], "one_electron_levels_in_the_gap_eV": {"HSE06": ["1.57: empty, 46% on Se, 41% on Pt, 12% on Cl", "1.66: empty, 52% on Se, 40% on Pt, 8% on Cl", "1.82: empty, 54% on Se, 40% on Pt, 6% on Cl", "1.89: empty, 54% on Se, 38% on Pt, 8% on Cl", "1.93: empty, 58% on Se, 38% on Pt"], "r²SCAN+rVV10 with spin–orbit coupling": ["0.87 (×2): empty", "1.02 (×2): empty", "1.15 (×2): empty", "1.19 (×2): empty", "1.27 (×2): empty", "1.31 (×2): empty"]}, "charge_correction_eV": 2.86, "nearest_atoms": ["Cl 0.91 -1.58 1.41", "Cl -0.91 1.58 1.42", "Pt -0.93 -0.53 0.06", "Pt -2.76 2.66 0.03", "Pt 0.92 -3.71 0.03", "Pt 0.94 2.67 0.05", "Pt 2.78 -0.52 0.05", "Se -2.71 0.48 -1.25", "Se -0.94 -2.58 -1.25", "Se -0.90 3.73 -1.28", "Se 0.93 0.54 -1.28", "Se 2.78 -2.65 -1.28", "Se 2.75 -4.79 1.31", "Se -2.77 -1.60 1.35", "Se -2.78 4.78 1.31", "Se 2.78 1.60 1.35", "Se 4.62 -1.59 1.34", "Se 0.93 4.80 1.35", "Se -0.92 -4.79 1.32", "Se -4.61 1.60 1.33"]}, {"charge": 1, "method": "HSE06", "net_spin_μB": 1, "structure": "One Cl lies 0.22 Å outwards and 0.32 Å sideways from a site of Se, with 2 Pt at 2.46 Å. From it, that site's other neighbours are 1 Pt at 3.00 Å. One Cl lies 0.05 Å sideways from a site of Se, with 3 Pt at 2.52 Å. The two sites are 3.70 Å apart, in one plane of atoms. The Cl and the other Cl are 3.98 Å apart.", "largest_moments_μB": ["Pt 0.42", "Se 0.34"], "Bader_charges_e": ["Cl -0.40", "Cl -0.38"], "one_electron_levels_in_the_gap_eV": {"HSE06": ["0.42: up, filled, 58% on Se, 36% on Pt, 6% on Cl", "1.80: up, empty, 52% on Se, 40% on Pt, 7% on Cl", "1.80 (×2): down, empty, 50% on Se, 42% on Pt, 7% on Cl"], "r²SCAN+rVV10 with spin–orbit coupling": ["0.44: filled", "1.12: empty", "1.18 (×2): empty", "1.28 (×2): empty", "1.36 (×2): empty"]}, "charge_correction_eV": 0.71, "nearest_atoms": ["Cl 1.08 -1.67 1.56", "Cl -1.08 1.67 1.32", "Pt 0.84 -3.65 0.10", "Pt 2.68 -0.48 0.10", "Pt 0.80 2.73 0.04", "Pt -2.92 2.77 -0.01", "Pt -1.10 -0.43 -0.08", "Se -0.98 -2.55 -1.22", "Se 0.84 0.57 -1.25", "Se 2.69 -2.59 -1.23", "Se -1.03 3.82 -1.30", "Se 4.55 -1.53 1.38", "Se 2.69 -4.75 1.37", "Se -3.02 0.71 -1.42", "Se -2.89 -1.47 1.24", "Se -4.75 1.69 1.28", "Se 2.63 1.68 1.37", "Se 0.80 4.87 1.33", "Se -2.89 4.88 1.32", "Se -1.05 -4.70 1.35"], "next_states_found": [{"higher_by_eV": {"HSE06": 0.16}, "net_spin_μB": 1, "structure": "One Cl lies 0.24 Å outwards and 0.38 Å sideways from a site of Se, with 2 Pt at 2.44 and 2.48 Å. From it, that site's other neighbours are 1 Pt at 3.03 Å. One Cl lies 0.10 Å outwards and 0.08 Å sideways from a site of Se, with 3 Pt at 2.51, 2.53 and 2.55 Å. The two sites are 3.70 Å apart, in one plane of atoms. The Cl and the other Cl are 3.44 Å apart."}]}, {"charge": 0, "method": "HSE06", "net_spin_μB": 0, "structure": "One Cl lies 0.21 Å outwards and 0.29 Å sideways from a site of Se, with 2 Pt at 2.46 Å. From it, that site's other neighbours are 1 Pt at 3.36 Å. One Cl lies 0.22 Å outwards and 0.29 Å sideways from a site of Se, with 2 Pt at 2.46 Å. From it, that site's other neighbours are 1 Pt at 3.36 Å. The two sites are 3.69 Å apart, in one plane of atoms. The sheet bends by 0.2 Å across the cell. The Cl and the other Cl are 4.23 Å apart.", "Bader_charges_e": ["Cl -0.41", "Cl -0.41"], "one_electron_levels_in_the_gap_eV": {"HSE06": ["0.28: filled, 64% on Se, 35% on Pt", "0.52: filled, 58% on Se, 39% on Pt"], "r²SCAN+rVV10 with spin–orbit coupling": ["0.24 (×2): filled", "0.46 (×2): filled"]}, "nearest_atoms": ["Cl 1.06 -1.83 1.45", "Cl -1.06 1.83 1.46", "Pt 0.77 2.60 0.02", "Pt 2.64 -0.63 0.02", "Pt 0.91 -3.87 0.10", "Pt -2.90 2.72 0.10", "Pt -1.18 -0.68 -0.78", "Se 2.71 -2.79 -1.26", "Se -1.06 3.74 -1.25", "Se -2.98 0.79 -1.40", "Se -0.81 -2.97 -1.40", "Se 4.52 -1.66 1.34", "Se 0.83 4.75 1.34", "Se 0.88 0.51 -1.42", "Se -2.86 4.85 1.44", "Se 2.77 -4.90 1.43", "Se -2.71 -1.57 0.85", "Se 2.60 1.50 1.30", "Se -1.05 -4.87 1.29", "Se -4.74 1.53 1.29"], "next_states_found": [{"higher_by_eV": {"HSE06": 0.11}, "net_spin_μB": 0, "structure": "One Cl lies 0.25 Å outwards and 0.41 Å sideways from a site of Se, with 2 Pt at 2.46 Å. From it, that site's other neighbours are 1 Pt at 3.03 Å. One Cl lies 0.22 Å outwards and 0.37 Å sideways from a site of Se, with 2 Pt at 2.44 and 2.47 Å. From it, that site's other neighbours are 1 Pt at 3.09 Å. The two sites are 3.69 Å apart, in one plane of atoms. The sheet bends by 0.1 Å across the cell. The Cl and the other Cl are 3.72 Å apart. Its moments are opposed (a broken-symmetry state), so this isn't a true gap between multiplets."}, {"higher_by_eV": {"HSE06": 0.12}, "net_spin_μB": 2, "structure": "One Cl lies 0.25 Å outwards and 0.40 Å sideways from a site of Se, with 2 Pt at 2.46 Å. From it, that site's other neighbours are 1 Pt at 3.03 Å. One Cl lies 0.21 Å outwards and 0.35 Å sideways from a site of Se, with 2 Pt at 2.46 Å. From it, that site's other neighbours are 1 Pt at 3.04 Å. The two sites are 3.70 Å apart, in one plane of atoms. The sheet bends by 0.1 Å across the cell. The Cl and the other Cl are 3.73 Å apart."}]}, {"charge": -1, "method": "HSE06", "net_spin_μB": 1, "structure": "One Cl lies 0.49 Å outwards and 0.45 Å sideways from a site of Se, with 1 Pt at 2.39 Å. From it, that site's other neighbours are 2 Pt at 3.00 and 3.03 Å. One Cl lies 0.24 Å outwards and 0.40 Å sideways from a site of Se, with 2 Pt at 2.44 and 2.47 Å. From it, that site's other neighbours are 1 Pt at 3.11 Å. The two sites are 3.69 Å apart, in one plane of atoms. The Cl and the other Cl are 3.79 Å apart.", "largest_moments_μB": ["Pt 0.41", "Pt -0.40", "Pt 0.37", "Se 0.34", "Se 0.34", "Se -0.30"], "Bader_charges_e": ["Cl -0.48", "Cl -0.43"], "one_electron_levels_in_the_gap_eV": {"HSE06": ["0.63: up, filled, 58% on Se, 37% on Pt, 5% on Cl", "0.71: up, filled, 58% on Se, 36% on Pt, 6% on Cl", "0.75: down, filled, 51% on Se, 40% on Pt, 9% on Cl"], "r²SCAN+rVV10 with spin–orbit coupling": ["0.62: filled", "0.73: filled", "0.82: filled", "1.28: empty"]}, "charge_correction_eV": 0.77, "nearest_atoms": ["Cl 0.76 -1.73 1.90", "Cl -0.76 1.73 1.59", "Pt 0.74 -3.45 0.24", "Pt -1.10 -0.21 0.10", "Pt 0.77 2.93 0.11", "Pt 2.65 -0.21 0.07", "Pt -3.04 3.03 -0.08", "Se -1.06 -2.32 -1.09", "Se 2.53 -2.37 -1.12", "Se 0.77 0.78 -1.17", "Se -1.08 3.99 -1.23", "Se -3.00 0.92 -1.30", "Se 2.64 -4.53 1.43", "Se -1.16 -4.53 1.45", "Se 2.66 1.90 1.35", "Se -2.97 -1.23 1.36", "Se 0.72 5.11 1.36", "Se -3.00 5.10 1.26", "Se -4.83 1.97 1.24", "Se 4.48 -1.27 1.35"], "next_states_found": [{"higher_by_eV": {"HSE06": 0.02}, "net_spin_μB": 3, "structure": "One Cl lies 0.47 Å outwards and 0.43 Å sideways from a site of Se, with 1 Pt at 2.39 Å. From it, that site's other neighbours are 2 Pt at 2.98 and 3.00 Å. One Cl lies 0.22 Å outwards and 0.37 Å sideways from a site of Se, with 2 Pt at 2.46 Å. From it, that site's other neighbours are 1 Pt at 3.04 Å. The two sites are 3.70 Å apart, in one plane of atoms. The Cl and the other Cl are 3.80 Å apart."}, {"higher_by_eV": {"HSE06": 0.06}, "net_spin_μB": 1, "structure": "One Cl lies 0.44 Å outwards and 0.36 Å sideways from a site of Se, with 1 Pt at 2.38 Å. From it, that site's other neighbours are 2 Pt at 2.99 and 3.37 Å. One Cl lies 0.23 Å outwards and 0.33 Å sideways from a site of Se, with 2 Pt at 2.46 Å. From it, that site's other neighbours are 1 Pt at 3.37 Å. The two sites are 3.70 Å apart, in one plane of atoms. The sheet bends by 0.2 Å across the cell. The Cl and the other Cl are 3.96 Å apart."}]}], "lowest_neutral_shapes_of_the_search": [{"method": "r²SCAN+rVV10, roughly, in the small cell", "above_the_lowest_eV": 0.0, "net_spin_μB": 0, "structure": "One Cl lies 0.19 Å outwards and 0.26 Å sideways from a site of Se, with 2 Pt at 2.47 and 2.49 Å. From it, that site's other neighbours are 1 Pt at 3.24 Å. One Cl lies 0.17 Å outwards and 0.25 Å sideways from a site of Se, with 2 Pt at 2.48 Å. From it, that site's other neighbours are 1 Pt at 3.20 Å. The two sites are 3.68 Å apart, in one plane of atoms. The Cl and the other Cl are 4.12 Å apart."}, {"method": "r²SCAN+rVV10, roughly, in the small cell", "above_the_lowest_eV": 0.03, "net_spin_μB": 2, "structure": "One Cl lies 0.19 Å outwards and 0.32 Å sideways from a site of Se, with 2 Pt at 2.49 Å. From it, that site's other neighbours are 1 Pt at 2.93 Å. One Cl lies 0.16 Å outwards and 0.29 Å sideways from a site of Se, with 2 Pt at 2.49 Å. From it, that site's other neighbours are 1 Pt at 2.93 Å. The two sites are 3.68 Å apart, in one plane of atoms. The Cl and the other Cl are 3.68 Å apart."}, {"method": "r²SCAN+rVV10, roughly, in the small cell", "above_the_lowest_eV": 0.21, "net_spin_μB": 0, "structure": "One Cl lies 0.26 Å outwards and 0.47 Å sideways from a site of Se, with 2 Pt at 2.46 and 2.55 Å. From it, that site's other neighbours are 1 Pt at 3.22 Å. One Cl lies 0.18 Å outwards and 0.29 Å sideways from a site of Se, with 3 Pt at 2.47, 2.52 and 2.84 Å. The two sites are 3.68 Å apart, in one plane of atoms. The Cl and the other Cl are 3.54 Å apart."}], "run_times": ["r²SCAN+rVV10 single point in our DFT code (36 atoms): 16 s on 4 vCPUs (AMD EPYC).", "r²SCAN+rVV10 rough relaxations of the search, up to eight in turn, in our DFT code, 22 runs (36 atoms): 55 to 1,347 s each on 4 vCPUs (AMD EPYC 9755, AMD EPYC 9845).", "relaxations with a learned potential, and not DFT (36 atoms): 8 s on one shared H100.", "r²SCAN+rVV10 single point in our DFT code, 7 runs (75 atoms): 33 to 166 s each on 16 vCPUs (AMD EPYC, AMD EPYC 9755).", "r²SCAN+rVV10 relaxation in our DFT code, 17 runs (75 atoms): 97 to 566 s each on 16 vCPUs (AMD EPYC 9755).", "HSE06 single point in our DFT code (75 atoms): 15 s on one H200.", "HSE06 relaxation in our DFT code, 23 runs (75 atoms): 11 to 37 s each on one H100.", "HSE06 search for a lower electronic state in our DFT code, 6 runs (75 atoms): 23 to 56 s each on one H100.", "r²SCAN+rVV10 search for a lower electronic state in our DFT code, 7 runs (75 atoms): 385 to 653 s each on 16 vCPUs (AMD EPYC 9755).", "screened hybrid single point in our DFT code (75 atoms): 23 s on one H200.", "screened hybrid single point with a search for a lower electronic state in our DFT code, 5 runs (75 atoms): 39 to 90 s each on one H100.", "rev-vdW-DF2 single point in our DFT code (75 atoms): 21 s on 16 vCPUs (AMD EPYC).", "rev-vdW-DF2 relaxation with a search for a lower electronic state in our DFT code, 5 runs (75 atoms): 57 to 387 s each on 16 vCPUs (AMD EPYC 9755).", "r²SCAN+rVV10 spin–orbit single point in our DFT code (75 atoms): 12 s on one H100.", "r²SCAN+rVV10 spin–orbit single point with a search for a lower electronic state in our DFT code, 5 runs (75 atoms): 20 to 33 s each on one H100."]}